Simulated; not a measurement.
{"formula": "AcAmN2", "space_group": "R-3m", "property": "magnetic ground state among collinear orders", "method": {"name": "r²SCAN", "program": "dft", "known_error": "On compounds of Ce, Yb and the actinides in our tests, it told rightly whether a magnet has a net moment or is an antiferromagnet in 29 of 41, and gave moments to 30 of 43 that have no magnetic order."}, "notes": ["The moments are spins alone, and a site's is that within a sphere whose radius is about 0.4 of its atom's shortest bond.", "The values with spin–orbit coupling rest on a further run, with no atom moved and the spins started along c. All the others leave it out.", "The polarisation is averaged over about 0.1 eV.", "Nearly all the compounds of Am from which the hull is built are copies of like elements' compounds, so a missing competing phase is likelier than usual.", "A partly filled 5f shell has several states in r²SCAN, and a calculation can end in one that is up to 0.1 eV per atom above the lowest, with another gap and another ranking of the magnetic orders. In our tests, r²SCAN's volumes for metals with moments on americium ran from 4 to 15% too large. In our tests against measurement, r²SCAN bound trivalent americium too weakly, by about 0.8 eV for each Am atom, and tetravalent by 0.4. So it can make americium divalent where it really isn't.", "The moments on americium are the spins alone, without the orbital moment. In trivalent americium, the usual kind, the orbital moment cancels the spin, so americium may really have no moment.", "r²SCAN can give a metal moments that are too large, or that the real one lacks, and can choose the wrong order."], "caution": "Some of these results are doubtful; see the notes after them.", "structure": {"cell": {"a": 3.703, "c": 18.28}, "sites": [["Ac", "3a", 0, 0, 0], ["Am", "3b", 0, 0, 0.5], ["N", "6c", 0, 0, 0.2408]], "relaxed_in": "r²SCAN", "starting_structure": "a guess, made by putting other elements into another crystal's structure, with its cell estimated from like compounds, by learned potentials and a fit to DFT's volumes"}, "values": {"magnetic_order": "ferromagnetic", "kind_of_order_is_decided_in_this_method": true, "net_moment_μB_per_formula_unit": 5.98, "magnetisation_T": 0.96, "site_moments_μB": {"Ac": 0.05, "Am": 5.58, "N": -0.26}, "spin_polarisation_at_fermi_level_percent": 90, "with_spin_orbit": {"sizes_of_spin_moments_μB": {"Am": 5.34, "N": 0.23}, "net_spin_moment_μB_per_formula_unit": 5.77}, "without_it_on_the_same_k_points": {"sizes_of_spin_moments_μB": {"Am": 5.58, "N": 0.26}, "net_spin_moment_μB_per_formula_unit": 5.98}, "list_of_orders": [{"order": "parallel spins", "energy_meV_per_magnetic_atom": 0}, {"order": "spins opposed in none of the Am–Am pairs at 3.70 Å and half at 6.46 Å", "energy_meV_per_magnetic_atom": 8.2}, {"order": "spins opposed in none of the Am–Am pairs at 3.70 Å and all at 6.46 Å", "energy_meV_per_magnetic_atom": 22}, {"order": "spins opposed in 1/3 of the Am–Am pairs at 3.70 Å and 1/6 at 6.46 Å", "energy_meV_per_magnetic_atom": 112}]}, "ground_state": {"method": "r²SCAN", "program": "dft", "energy_above_hull_meV_per_atom": 88}, "notes_on_the_results": {"notes": ["By their coarse meshes of k-points, the list's energies can be several meV off.", "This is the lowest state found from 12 collinear starts. The list's distances and energies, per Am, are from rougher runs with fewer k-points, on the structure relaxed from parallel spins. With the two compared states relaxed and with the full k-points, the best other state of short period (spins opposed in none of the pairs at 3.70 Å and all at 6.46 Å) lies 19.5 meV per Am higher. An order that turns over less often, as with two layers up and two down, or unevenly, as with one spin in four, lies closer to parallel spins, at +6.9 meV per Am with the full k-points, but isn't counted as the best other state. The list leaves out further states, from +163 up.", "It isn't a half-metal: the minority spin has a gap of 0.72 eV, but the Fermi level lies 0.14 eV above it. DFT can miss strong correlation in the 5f bands of americium, so the real states at the Fermi level may be quite different.", "Spin–orbit coupling takes the ground state's density of states at the Fermi level from 0.54 to 0.83 per eV per atom. So large a change may come from a sharp peak, and is then unreliable."]}}